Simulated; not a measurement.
{"formula": "Mg2Cr3TiS8", "space_group": "R-3m", "property": "Bader charges", "method": {"name": "r²SCAN, with Bader's analysis of the density", "program": "our DFT code", "known_error": "In our tests on over 100 crystals, our DFT code's and VASP's mean charges of an element differed by 0.01 e in the median, and by about 0.3 e at most, in perchlorates, where our DFT code's match a calculation with all the electrons."}, "notes": ["A Bader charge is not an oxidation state: in a salt it's usually smaller, and in an alloy it also counts how the atoms share the space.", "Our own script averages the atoms' charges, and gives any maximum of the density on a bond between two like atoms of a non-metal or metalloid to those atoms.", "The remaining notes are on the crystal's structure and ground state.", "r²SCAN can choose the wrong magnetic order, or give one to a crystal that really has none."], "caution": "The crystal's structure or ground state is in some doubt; see the notes after the results.", "structure": {"cell": {"a": 7.256, "c": 17.653}, "sites": [["Mg", "6c", 0, 0, 0.3759], ["Cr", "9d", 0.5, 0, 0.5], ["Ti", "3a", 0, 0, 0], ["S", "6c", 0, 0, 0.2376], ["S", "18h", 0.1523, 0.8477, 0.0893]], "relaxed_in": "r²SCAN", "starting_structure": "a calculated one from the Materials Project"}, "values": {"mean_charges_e": {"Mg": 1.67, "Cr": 1.43, "Ti": 1.76, "S": -1.18}, "mean_basin_volumes_Å3": {"Mg": 6.4, "Cr": 9.9, "Ti": 9.6, "S": 27.0}}, "ground_state": {"method": "r²SCAN", "program": "our DFT code", "energy_above_hull_meV_per_atom": 27, "magnetic_order": "ferromagnetic"}, "notes_on_the_results": {"notes": ["The remaining notes are on the crystal's structure and ground state.", "Without a U, the gap in r²SCAN of a compound with moments on an open d shell can be several times too narrow."]}, "run_times": {"this_property": ["Our DFT code, r²SCAN single point with Bader charges (14 atoms, 196 k-points, spin-polarised): 15 s on 16 vCPUs (AMD EPYC)."]}}